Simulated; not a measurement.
{"material": "amorphous Zr₅₄Hf₂₇Al₁₉ oxide", "nominal_atomic_percent": {"Al": 6.54, "Hf": 9.29, "O": 65.58, "Zr": 18.59}, "how_its_cells_were_made": "The learned potential PET-MAD-S 1.6 cooled 6 melts of about 98 atoms (starting temperature 4000 to 4500 K) at 89 to 300 K/ps, with its pressure corrected to DFT's, to 45% of their starting temperature, and then to 300 K in a few ps. VASP, in r²SCAN+rVV10 without spin, then relaxed each glass's atoms and volume at 0 K. Springs kept the hot anions from pairing. So fast a quench leaves more disorder than a real glass has, and the composition may really crystallise or unmix.", "cell": "Number 6 of 6. One cell's values scatter about the glass's.", "atoms_in_the_cell": {"Al": 6, "Hf": 10, "O": 65, "Zr": 18}, "structure": {"method": "A learned potential's quench, last relaxed in r²SCAN+rVV10 by our DFT code.", "cubic_cell_side_angstrom": 10.537, "positions_angstrom": {"Al": [[6.38, 8.06, 4.46], [10.14, 7.12, 3.93], [3.52, 9.58, 9.75], [2.79, 0.91, 6.97], [6.05, 4.25, 7.08], [0.73, 2.88, 7.12]], "Hf": [[3.35, 6.65, 7.7], [2.64, 1.49, 0.8], [1.03, 5.15, 2.2], [0.3, 5.73, 6.63], [0.98, 7.6, 9.99], [7.79, 6.41, 1.68], [1.35, 2.18, 3.78], [0.5, 9.69, 5.25], [8.84, 3.96, 4.46], [0.78, 9.39, 2.04]], "O": [[4.72, 8.3, 5.12], [2.01, 4.1, 3.78], [3.14, 1.57, 2.89], [10.43, 8.7, 8.66], [8.53, 3.31, 0.2], [7.62, 4.23, 2.73], [9.83, 0.7, 10.27], [7.27, 8.26, 0.9], [10.02, 8.7, 0.67], [6.01, 3.04, 10.31], [1.78, 1.82, 8.19], [10.03, 1.6, 7.25], [10.52, 0.84, 4.33], [10.49, 7.78, 5.85], [4.06, 5.76, 3.89], [9.16, 6.23, 7.65], [2.22, 2.17, 5.65], [8.19, 6.06, 10.32], [2.3, 6.41, 5.9], [5.96, 0.98, 2.69], [1.31, 6.73, 3.41], [8.57, 1.37, 2.31], [4.95, 2.83, 7.54], [7.0, 4.45, 5.44], [4.99, 7.84, 7.87], [9.01, 9.98, 5.77], [8.78, 10.3, 8.2], [4.96, 8.65, 10.34], [5.26, 3.54, 2.18], [3.91, 0.07, 8.25], [7.58, 8.27, 8.84], [1.53, 10.16, 6.86], [4.73, 3.21, 4.79], [10.49, 3.8, 5.77], [10.46, 3.98, 8.47], [1.33, 6.28, 8.39], [0.95, 0.91, 1.96], [1.98, 8.14, 1.17], [3.96, 0.24, 5.77], [10.34, 3.44, 2.85], [7.04, 0.43, 0.28], [3.47, 2.85, 10.04], [9.63, 6.25, 2.38], [2.79, 4.85, 1.25], [7.07, 8.28, 6.08], [9.9, 8.85, 3.46], [5.84, 5.97, 0.82], [6.73, 6.63, 3.51], [2.66, 8.21, 9.01], [7.6, 3.12, 7.72], [4.33, 0.44, 0.36], [3.7, 5.47, 9.3], [7.02, 9.26, 3.33], [6.4, 0.4, 7.95], [0.67, 5.68, 0.19], [4.61, 5.3, 6.58], [2.02, 4.25, 7.24], [6.49, 0.43, 5.35], [8.29, 2.1, 5.0], [9.48, 5.82, 4.91], [1.93, 9.3, 3.87], [1.92, 10.46, 10.21], [1.15, 2.99, 0.44], [4.39, 8.68, 2.56], [6.55, 5.35, 8.43]], "Zr": [[6.89, 2.44, 1.47], [5.36, 9.57, 6.77], [5.8, 4.77, 3.79], [3.26, 7.65, 3.8], [1.78, 4.38, 9.48], [6.16, 7.1, 9.58], [9.93, 2.21, 1.04], [8.03, 1.29, 6.93], [0.37, 0.24, 8.57], [4.74, 1.32, 4.26], [8.21, 0.23, 4.01], [3.12, 4.38, 5.49], [8.79, 8.31, 7.18], [5.75, 9.63, 1.49], [8.49, 4.61, 8.97], [4.54, 4.47, 0.45], [5.22, 1.66, 9.05], [8.44, 9.63, 10.17]]}}, "density": {"method": "The volume that VASP's r²SCAN+rVV10 gave after the learned potential's quench.", "known_error": "It was 4% from the measured density (root mean square) in 45 oxide glasses and dense films.", "g_per_cm3": 6.57}, "thermal_conductivity": {"method": "Calculated by the harmonic theory of Allen and Feldman, in r²SCAN+rVV10 without spin, by our plane-wave PAW DFT code. That relaxed the cell's atoms again at its volume, to 0.003 eV/Å, and found its force constants by perturbation theory, at 500 eV and Γ. They were interpolated to 4×4×4 wavevectors, with the long-ranged forces of the Born charges. A mode's diffusivity sums its couplings to the others by the heat flux, and we gave that sum's delta function a Gaussian's standard deviation of 1.2 meV, which is four spacings of the lower half of the modes. The modes have Bose–Einstein statistics, and the structure is frozen at every temperature. Anharmonicity, the long free paths of sound waves, any electrons' heat and a film's interfaces are left out.", "known_error": "It usually reads low, and it failed its check on films. For about 55 bulk oxide glasses at room temperature, it gave a median 0.8 of the measured value, and 0.65 to 1.1 for eight in ten. About a quarter of those were measured as diffusivities, which we multiplied by our own heat capacities. For 19 oxide and nitride films the median was 0.8 too, but that range was 0.5 to 1.6, and it predicted the changes between one laboratory's films no better than assuming none. In–Zn and In–Ga–Zn oxides read 0.45 to 0.75, and no oxide of Hf or Zr could be checked. Other temperatures are nearly unchecked, and the cold values can be much lower still, as Si₃N₄'s was at 100 K.", "at_300_k_w_per_m_k": 1.03, "along_x_y_and_z_at_300_k_w_per_m_k": [1.02, 1.0, 1.06], "by_temperature_w_per_m_k": {"100 K": 0.475, "150 K": 0.683, "200 K": 0.838, "250 K": 0.949, "300 K": 1.03, "400 K": 1.13, "500 K": 1.18, "600 K": 1.22}}, "dielectric_response": {"method": "Perturbation theory in r²SCAN+rVV10 by our DFT code, on a shifted 2×2×2 mesh, with the ions' part from the harmonic modes at Γ. One soft mode can dominate that part in a cell.", "known_error": "These weren't themselves checked against measurements. In 356 oxide cells both constants were a median 2% above those of a method in VASP, whose static constant erred by about 25% against measured oxides. That one was 1.6 to 1.8 times too high for five of nine films with much La or Zr, and only 0.4 to 0.6 of the four highest measured constants, those of Nb₂O₅, SrTa₂O₆, LaLuO₃ and a bismuth borate.", "electronic_dielectric_constant": 4.46, "static_dielectric_constant": 23.1, "mean_born_charges_e": {"Al": 3.1, "Hf": 4.95, "O": -2.49, "Zr": 5.19}}, "notes_on_the_results": {"remarks": ["1 of the 6 melts showed Bragg peaks at first, and ended amorphous only when cooled again, faster."]}, "run_times": ["r²SCAN+rVV10 relaxation, perturbation theory with a field and Allen–Feldman sums in our DFT code (99 atoms): 569 s on 16 vCPUs (AMD EPYC)."]}